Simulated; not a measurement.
{"formula": "KAlSiO4", "space_group": "P31c", "property": "phonon spectrum", "method": {"name": "harmonic phonons by finite displacements in r²SCAN", "program": "The DFT code for the forces and phonopy 4.13 for the interpolation, with our own scripts for the force constants and sums", "known_error": "In our tests of r²SCAN on insulators without moments, the highest optical frequency at Γ, without any longitudinal shift, was typically 1.3% from the measured one (91 crystals) and the entropy at 298 K 1.2% (62), with nine in ten within about 6 and 4%, but one soft polar mode was 30% too low."}, "notes": ["The force constants are from frozen waves at 4 distinct wavevectors, on a superlattice that is at least 10 Å across.", "The LO–TO splitting is from Born charges and ε∞ found by perturbation theory with r²SCAN.", "The optical frequencies at Γ are without the shift of the longitudinal modes.", "The sums over the modes are given whether or not the crystal survives to each temperature, and leave out anharmonicity and thermal expansion.", "An instability between the calculated wavevectors could be missed, as could a weak one to a uniform strain.", "The Debye temperature is that of a Debye spectrum with the same mean frequency, and can lie far from the usual one, which rests on the sound waves.", "The remaining notes are on the crystal's structure and ground state.", "The gap in r²SCAN is typically 20 to 30% too narrow, by our tests."], "caution": "Some of these results are doubtful; see the notes after them.", "structure": {"cell": {"a": 5.147, "c": 8.774}, "sites": [["K", "2a", 0, 0, 0], ["Al", "2b", "1/3", "2/3", 0.1929], ["Si", "2b", "1/3", "2/3", 0.8107], ["O", "2b", "1/3", "2/3", 0.9951], ["O", "6c", 0.0149, 0.3909, 0.7526]], "relaxed_in": "r²SCAN", "starting_structure": "a measured one from the Crystallography Open Database"}, "values": {"has_imaginary_modes": null, "highest_frequency_cm-1": 1130, "optical_frequencies_at_gamma_cm-1": [17, 17, 74, 74, 114, 116, 116, 134, 134, 138, 241, 241, 275, 313, 313, 333, 346, 376, 376, 431, 441, 441, 446, 456, 456, 624, 648, 689, 689, 691, 691, 969, 985, 985, 986, 986, 1020, 1041, 1119], "highest_longitudinal_frequency_at_gamma_cm-1": 1130, "frequencies_at_zone_boundary_cm-1": {"M": [24, 94, 96, 110, 113, 115, 120, 121, 130, 139, 156, 178, 210, 226, 257, 264, 271, 272, 324, 351, 362, 391, 395, 410, 416, 436, 468, 534, 576, 654, 668, 700, 717, 736, 982, 987, 990, 990, 1041, 1044, 1082, 1101], "A": [40, 40, 40, 40, 119, 119, 119, 119, 126, 126, 162, 162, 162, 162, 189, 189, 343, 343, 353, 353, 353, 353, 449, 449, 449, 449, 481, 481, 633, 633, 690, 690, 690, 690, 986, 986, 986, 986, 1009, 1009, 1124, 1124], "L": [50, 50, 104, 104, 106, 106, 121, 121, 131, 131, 154, 154, 230, 230, 258, 258, 293, 293, 332, 332, 370, 370, 392, 392, 434, 434, 499, 499, 620, 620, 686, 686, 725, 725, 985, 985, 991, 991, 1038, 1038, 1095, 1095]}, "dispersion_cm-1": {"(ζ, 0, 0)": {"ζ = 0": [0, 0, 0, 17, 19, 74, 74, 114, 116, 116, 134, 138, 160, 241, 242, 275, 313, 314, 333, 346, 376, 382, 431, 441, 441, 446, 456, 498, 624, 648, 689, 689, 691, 713, 969, 985, 985, 986, 1020, 1041, 1092, 1119], "ζ = 1/4*": [18, 67, 76, 80, 103, 115, 116, 120, 121, 129, 136, 151, 156, 228, 243, 250, 301, 310, 342, 352, 369, 378, 405, 414, 435, 441, 485, 503, 589, 656, 674, 703, 704, 728, 976, 987, 987, 990, 1024, 1047, 1084, 1111], "ζ = 1/2": [24, 94, 96, 110, 113, 115, 120, 121, 130, 139, 156, 178, 210, 226, 257, 264, 271, 272, 324, 351, 362, 391, 395, 410, 416, 436, 468, 534, 576, 654, 668, 700, 717, 736, 982, 987, 990, 990, 1041, 1044, 1082, 1101]}, "(ζ, ζ, 0)": {"ζ = 0": [0, 0, 0, 17, 19, 74, 74, 114, 116, 116, 134, 138, 160, 241, 242, 275, 313, 314, 333, 346, 376, 382, 431, 441, 441, 446, 456, 498, 624, 648, 689, 689, 691, 713, 969, 985, 985, 986, 1020, 1041, 1092, 1119], "ζ = 1/3": [34, 94, 109, 109, 113, 121, 121, 144, 144, 165, 165, 193, 209, 230, 230, 247, 247, 257, 316, 357, 384, 384, 396, 409, 409, 423, 517, 517, 600, 600, 680, 680, 731, 753, 987, 987, 989, 992, 1040, 1040, 1091, 1091], "ζ = 1/2": [24, 94, 96, 110, 113, 115, 120, 121, 130, 139, 156, 178, 210, 226, 257, 264, 271, 272, 324, 351, 362, 391, 395, 410, 416, 436, 468, 534, 576, 654, 668, 700, 717, 736, 982, 987, 990, 990, 1041, 1044, 1082, 1101]}, "(0, 0, ζ)": {"ζ = 0": [0, 0, 0, 17, 17, 74, 74, 116, 116, 134, 134, 138, 144, 241, 241, 275, 313, 313, 333, 348, 376, 376, 441, 441, 446, 456, 456, 498, 624, 649, 689, 689, 691, 691, 985, 985, 986, 986, 997, 1020, 1119, 1130], "ζ = 1/4*": [22, 22, 47, 47, 81, 90, 90, 119, 119, 134, 134, 136, 151, 214, 214, 247, 329, 329, 338, 347, 370, 370, 444, 444, 454, 454, 459, 494, 626, 644, 689, 689, 691, 691, 986, 986, 986, 986, 1000, 1017, 1121, 1128], "ζ = 1/2": [40, 40, 40, 40, 119, 119, 119, 119, 126, 126, 162, 162, 162, 162, 189, 189, 343, 343, 353, 353, 353, 353, 449, 449, 449, 449, 481, 481, 633, 633, 690, 690, 690, 690, 986, 986, 986, 986, 1009, 1009, 1124, 1124]}}, "density_of_states": {"bin_width_cm-1": 100, "percent_of_modes": [8, 23, 9, 14, 10, 4, 8, 5, 0, 10, 8, 2]}, "mean_frequency_cm-1": 457, "mean_frequency_by_element_cm-1": {"K": 118, "Al": 498, "Si": 605, "O": 495}, "debye_temperature_of_the_mean_frequency_K": 877, "widest_gap_cm-1": 210, "branch_groups": [{"branches": 28, "range_cm-1": [0, 537], "kinetic_energy_percent": {"O": 58, "K": 21, "Al": 12}}, {"branches": 6, "range_cm-1": [567, 759], "kinetic_energy_percent": {"Al": 37, "Si": 32, "O": 31}}, {"branches": 6, "range_cm-1": [969, 1048], "kinetic_energy_percent": {"O": 76, "Si": 19}}, {"branches": 2, "range_cm-1": [1081, 1130], "kinetic_energy_percent": {"O": 74, "Si": 23}}], "zero_point_energy_meV_per_atom": 85.0, "vibrational_free_energy_meV_per_atom": {"50 K": 85, "100 K": 83, "200 K": 73, "298 K": 57, "600 K": -26, "1000 K": -187}, "vibrational_entropy_J_per_K_mol_atoms": {"50 K": 1.8, "100 K": 5.7, "200 K": 12.9, "298 K": 19.0, "600 K": 32.6, "1000 K": 44.3}, "isochoric_heat_capacity_J_per_K_mol_atoms": {"50 K": 3.5, "100 K": 7.8, "200 K": 13.3, "298 K": 16.8, "600 K": 21.8, "1000 K": 23.7}, "isochoric_specific_heat_at_298_K_J_per_g_K": 0.745, "mean_on_site_force_constant_N_per_m": {"K": 35, "Al": 486, "Si": 777, "O": 342}, "rms_displacement_along_one_axis_at_298_K_Å": null, "rms_displacement_along_one_axis_at_0_K_Å": null, "rms_displacement_by_axis_at_298_K_Å": null}, "measured": ["Measured on KAlSiO4 (kaliophilite): heat capacity 119.8 J/(mol K) (298 K).", "Measured on KAlSiO4 (kaliophilite): standard entropy 19.04 J/(K·mol of atoms) (298 K).", "Measured on KAlSiO4 (kaliophillite): standard entropy 31.85 cal/(mol K) (298.15 K).", "Measured on K2Al2Si2O8 (phase not stated): standard entropy 266.1 J/(mol K) (298 K)."], "ground_state": {"method": "r²SCAN", "program": "dft", "energy_above_hull_meV_per_atom": 0, "magnetic_order": "none"}, "notes_on_the_results": {"notes": ["No mode is imaginary at the wavevectors that were calculated. Between them the interpolation dips to 15i cm⁻¹ in a few modes, which is probably its own error. Calculated directly at K, where it gave 15i, the lowest mode is 34 cm⁻¹.", "The mode of 17 cm⁻¹ at Γ is within the calculation's noise of zero, and so might be imaginary.", "The zone's boundary is listed only where a wave doubles the cell. The softest mode there has 84% of its kinetic energy on O. O moves furthest.", "The displacements are unsettled and may be far off, and the sums at 50 to 200 K are less sure than the rest, since they rest on the longest waves, which the interpolation makes too soft.", "The dispersion's lines are in the reciprocal axes of the conventional cell, and run from Γ up to the wave that doubles the primitive cell. A point with * is interpolated, which is least sure for the lowest branches, and can make a real mode imaginary. At ζ = 0 the longitudinal modes have their shift for that direction. Here the interpolation may well make the lowest modes too soft."]}, "run_times": {"this_property": ["r²SCAN single point, 16 runs (14 atoms): from 12 s to 20 s (both of those: 96 k-points) on 4 vCPUs (AMD EPYC), summing to 4.2 min.", "r²SCAN single point, 63 runs: from 9 s (28 atoms, 48 k-points) to 14 s (42 atoms, 18 k-points) on 16 vCPUs (AMD EPYC), summing to 11 min.", "r²SCAN DFPT permittivity and Born charges with their ground state (14 atoms, 48 k-points, further k-points of its own for the field's response): 12 s on 16 vCPUs (AMD EPYC).", "phonopy, phonon spectrum and thermal properties from given force constants (14 atoms): 13 s on 4 vCPUs (Intel Xeon).", "phonopy, phonon density of states from given force constants (14 atoms): 7 s on 4 vCPUs (Intel Xeon).", "phonopy, phonon dispersion from given force constants (14 atoms): 2 s on 4 vCPUs (Intel Xeon).", "Together these used 3.4 vCPU-hours."]}}